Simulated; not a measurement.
{"formula": "Zr6MoAu", "space_group": "I4/mmm", "property": "Bader charges", "method": {"name": "r²SCAN, with Bader's analysis of the density", "program": "our DFT code", "known_error": "In our tests on over 100 crystals, our DFT code's and VASP's mean charges of an element differed by 0.01 e in the median, and by about 0.3 e at most, in perchlorates, where our DFT code's match a calculation with all the electrons."}, "notes": ["Sites are numbered by element in the order of the structure's list, and are given only where an element's atoms differ by 0.05 e or more.", "A Bader charge is not an oxidation state: in a salt it's usually smaller, and in an alloy it also counts how the atoms share the space.", "Our own script averages the atoms' charges, and gives any maximum of the density on a bond between two like atoms of a non-metal or metalloid to those atoms.", "Electrons between the atoms, as in an electride, count as an atom's unless the density has a maximum there.", "The values leave out spin–orbit coupling."], "values": {"mean_charges_e": {"Zr": 0.5, "Mo": -1.17, "Au": -1.81}, "charges_of_unlike_sites_e": {"Zr1": -0.06, "Zr2": 0.77}, "mean_basin_volumes_Å3": {"Zr": 20.0, "Mo": 23.6, "Au": 25.5}}, "structure": {"cell": {"a": 4.703, "c": 15.282}, "sites": [["Zr", "4e", 0, 0, 0.2435], ["Zr", "8g", 0, 0.5, 0.1121], ["Mo", "2a", 0, 0, 0], ["Au", "2b", 0, 0, 0.5]], "relaxed_in": "r²SCAN", "starting_structure": "a calculated one from the Alexandria database"}, "ground_state": {"method": "r²SCAN", "program": "our DFT code", "energy_above_hull_meV_per_atom": 89, "magnetic_order": "none"}, "run_times": {"this_property": ["Our DFT code, r²SCAN single point with Bader charges (8 atoms, 512 k-points): 41 s on 4 vCPUs (AMD EPYC)."]}}